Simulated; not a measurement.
{"formula": "Y4Rh7As6", "space_group": "Im-3m", "property": "electric field gradients and quadrupole couplings", "method": {"name": "r²SCAN", "program": "dft", "known_error": "In our tests on 74 crystals, 83 quadrupole couplings of various elements lay typically 10% from the measured ones, and within 25% four times in five, though small ones can be far off."}, "notes": ["The gradients are for atoms at rest. Vzz is the tensor's principal value of largest size. A coupling is the size of eQVzz/h, for the isotope's tabulated quadrupole moment Q (Stone, IAEA, INDC(NDS)-0833, 2021). A site's number counts its element's sites in the structure's order."], "caution": "Some of these results are doubtful; see the notes after them.", "structure": {"cell": {"a": 8.362}, "sites": [["Y", "8c", 0.25, 0.25, 0.25], ["Rh", "2a", 0, 0, 0], ["Rh", "12d", 0.25, 0, 0.5], ["As", "12e", 0.3203, 0, 0]], "relaxed_in": "r²SCAN", "starting_structure": "a calculated one from the Alexandria database"}, "values": {"sites": {"Y": {"Vzz_1e21_V_per_m2": 12.1, "asymmetry": 0.0}, "Rh1": {"Vzz_1e21_V_per_m2": 0.0}, "Rh2": {"Vzz_1e21_V_per_m2": -0.39, "asymmetry": 0.0}, "As": {"Vzz_1e21_V_per_m2": 5.69, "asymmetry": 0.0, "Vzz_axis": "along ⟨100⟩ (towards a neighbouring Rh)", "isotope": "75As", "quadrupole_coupling_size_MHz": 42.8, "highest_NQR_line_MHz": 21.4}}}, "ground_state": {"method": "r²SCAN", "program": "dft", "energy_above_hull_meV_per_atom": 8, "magnetic_order": "none"}, "notes_on_the_results": {"notes": ["Among the atoms of As, Vzz lies along 3 different directions.", "By Löwdin's projections, As's p orbital along the axis of Vzz holds 1.16 electrons, and the two across it 1.24 each on average. These counts move charge from anions to cations, so they compare only between sites with like neighbours, and to about 0.03 electron. In our tests an imbalance of under 0.2 electron followed the gradient poorly.", "At Y and Rh2, a coarser mesh of k-points may change the gradient by up to a quarter, or by 0.04 × 10²¹ V/m² where it is small."]}, "run_times": {"this_property": ["r²SCAN single point with electric field gradients (17 atoms, 9×9×9 k-mesh): 7 s on 16 vCPUs (AMD EPYC).", "r²SCAN single point with electric field gradients (17 atoms, 7×7×7 k-mesh): 25 s on 4 vCPUs (Intel Xeon).", "r²SCAN single point (17 atoms, 7×7×7 k-mesh): 33 s on 4 vCPUs (Intel Xeon).", "Together these used 5.7 vCPU-minutes."]}}